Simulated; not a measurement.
{"property": "binding energies and charge levels of a defect pair", "host": "zinc-blende BAs", "formula": "BAs", "space_group": "F-43m", "defect": "Si on a site of B next to Si on a site of B", "symbol": "Si_B–Si_B", "method": "The defects' values and the gaps are calculated by DFT, and not measured. The main ones are the hybrid HSE06's, with r²SCAN's beside them where those were obtained. The program is the DFT code, a plane-wave PAW code, at 420 eV, with one mean-value k-point in each supercell. In every functional the cell is held at r²SCAN's lattice, and the host's sites and the distances between them are r²SCAN's. At each charge r²SCAN relaxed many starts in the small cell (sites, bonds made or broken, spins and random moves), and the best of those in the main cell. HSE06 then relaxed the best few at the charges that might be stable, with further starts where a carrier might settle on one atom. In the main cell the lowest states' energies add r²SCAN's change from that k-point to a 2×2×2 mesh. Charged cells have Kumagai and Oba's correction (Phys. Rev. B 89, 195205), by our own code, with the static permittivity. Band edges are the perfect crystal's in the same functional, a hybrid's from a coarse mesh plus r²SCAN's change to a fine one, and they aren't shifted to the measured gap. As a check of the size, r²SCAN's lowest structures were relaxed again in the large cell. There is no spin–orbit coupling, dispersion term or vibrational energy. Each run's spin is collinear and fixed. Open shells with no net spin were tried only on dangling bonds in a covalent crystal, or where some moments had turned over by themselves. Holes on separate anions were mostly tried only with parallel spins, so their net spin is undecided.", "known_error": "Against 60 measured levels of pairs, most of them in Si and none a deep one in an oxide, this method's HSE06 missed by 0.09 eV on average and by at most 0.42, so close levels or spins may be in the wrong order, and 14 of the 60 came out metastable or at or beyond a band's edge. Against 18 measured binding energies HSE06 missed by 0.21 eV on average and by at most 0.74, nearly always binding too strongly. Other functionals' values weren't checked against measurements. Levels in wide-gap oxides and nitrides are probably less sure, since they move with the share of exact exchange. The large cell moved about 95% of r²SCAN's levels and bindings by 0.09 eV or less, though it tends to move a layered host's further. Searching 61 defects again, with three times the random moves, found a lower state in HSE06 for 5 of them, by 0.2 to 0.5 eV, and at 7 of 183 stable charges.", "definitions": "The two parts are nearest neighbours of their kinds of site, and an interstitial lies beside its partner or on an atom beside it. A binding energy is the separate parts' energy less the pair's, so it's positive where they attract. At a fixed charge the parts share it in the cheapest way that their counted states allow, which may leave a hole (h⁺) or an electron (e⁻) to the crystal. At a given Fermi level each has its own stable charge, and electrons come and go at that level. A neutral defect is the lowest of its neutral state and its charged ones with their carriers given to the crystal, at the band's edge or self-trapped. Each charge has the lowest sites, shape and spin that were found for it, so a level may join states on unlike sites. Levels are thermodynamic. Stable charges, structures and unlabelled values are HSE06's. A level at or just beyond an edge is of a localised state, and may lie inside the real gap, above all where HSE06's is too narrow. Another functional's values are for the same charges, from its own valence band, and may lie outside its own gap. They're left out where no such state was obtained in it, or its lowest isn't counted. A state isn't counted if a carrier has over 30% of its weight spread on the far half of the atoms, so shallow, hydrogen-like levels are missing, and such a donor or acceptor shows as charged across the gap. Nor is one in which the host breaks down at an extreme charge, by joining its anions with more holes than the parts bring or by further atoms leaving their sites, though most that have a milder charge's shape do count, as do most pairs with v_O at +2. Such states weren't searched in full. A state's energy is its cell's less the perfect cell's, with its electrons exchanged at the valence band's top and no reservoir for its atoms. Its nearest atoms are in Å from its middle. An atom's moment is the spin in its share of the cell, which can be a neighbour's dangling bond's. A small v is a vacancy.", "notes_with_values_in_HSE06_unless_they_name_another_method": [], "band_gap_eV": {"HSE06": 1.83, "r2SCAN": 1.38}, "binding_energies": {"at_fixed_charge": [{"reaction": "Si_B(+1) + Si_B(+1) → Si_B–Si_B(+2)", "binding_eV": {"HSE06": -0.47, "r2SCAN": -0.46, "r2SCAN_in_the_large_cell": -0.44}}, {"reaction": "Si_B(+1) + Si_B(+1) + e⁻ → Si_B–Si_B(+1)", "binding_eV": {"HSE06": -0.1}}, {"reaction": "Si_B(+1) + Si_B(+1) + 2 e⁻ → Si_B–Si_B(0)", "binding_eV": {"HSE06": 0.25}}], "by_fermi_level_in_HSE06": [{"fermi_level": "the valence band's top", "reaction": "Si_B(+1) + Si_B(+1) → Si_B–Si_B(+2)", "binding_eV": {"HSE06": -0.47}}, {"fermi_level": "mid-gap", "reaction": "Si_B(+1) + Si_B(+1) → Si_B–Si_B(+2)", "binding_eV": {"HSE06": -0.47}}, {"fermi_level": "the conduction band's bottom", "reaction": "Si_B(+1) + Si_B(+1) + 2 e⁻ → Si_B–Si_B(0)", "binding_eV": {"HSE06": 0.25}}], "between_neutral_defects_in_HSE06": {"binding_eV": {"HSE06": 0.25}, "with_their_carriers_in_the_crystal": ["Si_B(+1)"]}, "further_apart_in_r2SCAN": {"charge": 2, "about": "Some pairings beyond nearest neighbours, on the nearest pair's kinds of site, each relaxed once at its spin, with no search. A negative energy means that it's bound more strongly.", "pairings": [{"sites_apart_Å": 4.78, "energy_above_the_nearest_pair_eV": {"r2SCAN": -0.14}}]}}, "stable_charges_in_HSE06": [2, 1, 0], "charge_transition_levels": [{"transition": "(+2/+1)", "above_valence_band_eV": {"HSE06": 1.45, "r2SCAN": 1.08, "r2SCAN_in_the_large_cell": 1.06}, "below_conduction_band_in_HSE06_eV": 0.38}, {"transition": "(+1/0)", "above_valence_band_eV": {"HSE06": 1.48, "r2SCAN": 1.19, "r2SCAN_in_the_large_cell": 1.2}, "below_conduction_band_in_HSE06_eV": 0.34}], "parts_alone": {"Si_B": {"stable_charges_in_HSE06": [1], "charge_transition_levels": []}}, "states": [{"method": "HSE06, with r²SCAN's change to the finer mesh in its energy", "charge": 2, "stable_for_fermi_levels_eV": [0.0, 1.45], "net_spin_μB": 0, "structure": "One Si lies on a 4-fold site of B, with 4 As at 2.27 to 2.28 Å. One Si lies on a 4-fold site of B, with 4 As at 2.27 to 2.28 Å. Those two atoms are 3.48 Å apart.", "energy_eV": {"HSE06": -958.657}, "of_which_Kumagai_Oba_correction_eV": 0.728, "nearest_atoms": ["Si 0.00 -1.23 -1.23", "Si 0.00 1.23 1.23", "As 1.34 2.53 2.53", "As 1.34 -2.53 -2.53", "As 1.47 0.00 0.00", "As -1.30 2.52 -0.13", "As -1.30 0.13 -2.52", "As -1.30 -0.13 2.52", "As -1.30 -2.52 0.13"]}, {"method": "HSE06, with r²SCAN's change to the finer mesh in its energy", "charge": 1, "stable_for_fermi_levels_eV": [1.45, 1.48], "net_spin_μB": 1, "structure": "One Si lies on a 4-fold site of B, with 4 As at 2.28 to 2.31 Å. One Si lies on a 4-fold site of B, with 4 As at 2.27 to 2.30 Å. Those two atoms are 3.34 Å apart. Its largest moments, in μB, are 0.11 on Si.", "energy_eV": {"HSE06": -957.207}, "of_which_Kumagai_Oba_correction_eV": 0.235, "nearest_atoms": ["Si -1.18 0.02 1.18", "Si 1.18 -0.02 -1.18", "As -0.15 1.28 -2.49", "As 2.50 1.28 0.15", "As -0.01 -1.55 0.01", "As 0.12 1.29 2.55", "As -2.55 1.29 -0.12", "As 2.50 -1.36 -2.50", "As -2.51 -1.32 2.51"]}, {"method": "HSE06, with r²SCAN's change to the finer mesh in its energy", "charge": 0, "stable_for_fermi_levels_eV": [1.48, 1.83], "net_spin_μB": 0, "structure": "One Si lies 0.45 Å from a 4-fold site of B, with 4 As at 2.28 to 2.51 Å and 1 Si at 2.51 Å. One Si lies 0.46 Å from a 4-fold site of B, with 4 As at 2.27 to 2.52 Å and 1 Si at 2.51 Å. Those two atoms are 2.51 Å apart.", "energy_eV": {"HSE06": -955.724}, "of_which_Kumagai_Oba_correction_eV": 0, "nearest_atoms": ["Si -0.89 -0.89 0.00", "Si 0.89 0.89 0.00", "As 0.01 0.01 1.90", "As 2.53 -0.14 -1.19", "As -0.14 2.53 -1.19", "As -2.53 0.14 -1.20", "As 0.14 -2.53 -1.20", "As -2.39 -2.39 1.32", "As 2.40 2.40 1.33"]}], "search": {"charges_tried": [-2, -1, 0, 1, 2, 3, 4], "r2SCAN_relaxations_in_the_small_cell": 255, "r2SCAN_relaxations_in_the_main_cell": 28, "HSE06_relaxations": 9}, "host_crystal": {"lattice": "relaxed in r²SCAN", "primitive_cell_Å": ["2.3919 -2.3919 0.0000", "-2.3919 0.0000 -2.3919", "2.3919 2.3919 0.0000"], "atoms_Å": ["B 0.0000 0.0000 0.0000", "As 1.1960 -1.1960 -1.1960"], "static_permittivity_in_r2SCAN_xx_yy_zz": [9.4, 9.4, 9.4], "supercells": {"small": {"atoms": 64, "nearest_image_Å": 9.6}, "main": {"atoms": 216, "nearest_image_Å": 14.4, "matrix": [[-3, 0, 3], [-3, 0, -3], [-3, -6, -3]], "k_point": [0.23, -0.23, -0.25]}, "large": {"atoms": 512, "nearest_image_Å": 19.1}}}, "run_times": ["search of many r²SCAN relaxations, four at a time, in the small cell, 9 runs (64 atoms): 359 to 1,144 s each on 16 vCPUs (AMD EPYC).", "r²SCAN relaxation, in the main cell, 30 runs: 4 to 10 s each on one H100.", "HSE06 band edges, in the primitive cell (2 atoms): 8 s on 32 vCPUs (AMD EPYC).", "r²SCAN band edges, in the primitive cell, 2 runs (2 atoms): 6 to 22 s each on 32 vCPUs (AMD EPYC).", "HSE06 relaxation, in the main cell, 10 runs: 8 to 27 s each on one H100.", "r²SCAN single point, in the main cell on 2×2×2 k-points, 12 runs: 6 to 11 s each on one H100.", "r²SCAN single point, in the main cell, 5 runs: 4 to 6 s each on one H100.", "r²SCAN relaxation, in the large cell, 4 runs: 9 to 21 s each on one H100."]}